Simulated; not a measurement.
{"formula": "LaIr3Al2", "space_group": "P6/mmm", "property": "orbital make-up of the electronic states", "method": {"name": "r²SCAN, with Löwdin's projections of the states", "program": "our DFT code", "known_error": "In our tests on 61 crystals, our DFT code and VASP agreed within 0.05 eV on a centre and 1 point on a share nine times in ten, but another choice of orbitals often changes a share by 10 to 60% of itself, and typically moves a centre by 0.1 eV, or by 0.3 for an early metal's d and 0.7 for a metal's p."}, "notes": ["Our DFT code projects the states on free atoms' orbitals, made orthogonal by Löwdin's method, and our own script averages over energy, so counts and shares are approximate.", "A shell's centre is the mean energy of the middle 80% of its filled states, over all its element's atoms, and its marks are the means around their 10% and 90% points. Its count includes its share of the bonds, so a formally empty shell has one too.", "Energies are from the Fermi level, and states are counted down to −12 eV, or −17 for La 5d and Al 3p. A shell may have gaps between its marks, so its centre is a mean and needn't be a level. Weight in a distant band can pull a mark far out, and the centre too.", "Densities of states are of both spins, and are converged to about 5%, except beside narrow peaks and in dips. Those at the Fermi level are averaged over about 0.1 eV, so beside a steep edge they take in its tail.", "The rest of the states lies in shells that aren't named, such as most elements' outer s, or in no orbital, as between the atoms. Most metals' empty p shells aren't projected on, so their neighbours' counts and shares take in part of that weight.", "The d shell of La is wide enough to take in part of the neighbours' states, so its weight in the filled states and at the Fermi level can be too high.", "The f shell of La is empty in the free atom, so its count is mixed in from other states, and its weight in the filled states and at the Fermi level depends much on the projection.", "These states are calculated without spin–orbit coupling, which would split Ir 5d."], "structure": {"cell": {"a": 5.637, "c": 3.823}, "sites": [["La", "1a", 0, 0, 0], ["Ir", "3g", 0.5, 0, 0.5], ["Al", "2c", "1/3", "2/3", 0]], "relaxed_in": "r²SCAN", "starting_structure": "a calculated one from the Alexandria database"}, "values": {"filled_shells": {"La 5d": {"electrons_per_atom": 2.1, "centre_eV": -2.7, "lower_mark_eV": -6.4, "upper_mark_eV": -0.5}, "La 4f": {"electrons_per_atom": 0.2, "centre_eV": -1.94, "lower_mark_eV": -4.4, "upper_mark_eV": -0.3}, "Ir 5d": {"electrons_per_atom": 8.1, "centre_eV": -2.7, "lower_mark_eV": -5.1, "upper_mark_eV": -0.8}, "Al 3p": {"electrons_per_atom": 2.1, "centre_eV": -3.91, "lower_mark_eV": -8.0, "upper_mark_eV": -1.0}}, "states_at_the_fermi_level_per_eV_per_atom": 0.58, "mean_states_per_eV_per_atom_in_ranges_from_the_fermi_level": {"−1.5 to 0 eV": 0.91, "−0.3 to 0 eV": 0.58, "0 to 0.3 eV": 0.48, "0 to 1.5 eV": 0.35}, "shares_at_the_fermi_level_percent": {"Ir 5d": 46, "Al 3p": 21, "La 5d": 17, "La 4f": 3, "the rest": 14}, "states_at_the_fermi_level_per_eV_per_atom_of_its_element": {"La 5d": 0.59, "La 4f": 0.089, "Ir 5d": 0.54, "Al 3p": 0.36}}, "ground_state": {"method": "r²SCAN", "program": "our DFT code", "energy_above_hull_meV_per_atom": 40, "magnetic_order": "none"}, "notes_on_the_results": {"notes": ["Within 1.5 eV of the Fermi level the density of states, per eV and atom and averaged over about 0.1 eV, is highest (1.40) at −1.10 eV. Within 1.5 eV of the Fermi level it is lowest (0.28) at +1.00 eV."]}, "run_times": {"this_property": ["Our DFT code, r²SCAN single point with density of states (6 atoms, 441 k-points, 3,332-point k-mesh for the density of states): 17 s on 4 vCPUs (AMD EPYC)."]}}